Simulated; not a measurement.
{"formula": "CsReO2Cl4", "space_group": "P2_1/c", "property": "spin–orbit splittings at the band edges", "method": {"name": "r²SCAN with spin–orbit coupling", "program": "dft", "known_error": "In our tests on 11 semiconductors with no atom heavier than tellurium, r²SCAN's split-off energies were typically 5% under the measured ones (in Carrier and Wei, arXiv:cond-mat/0403409), while its gaps are usually too narrow, and its spin splittings have had only one test against measurement (Sakano et al., arXiv:1205.3005)."}, "notes": ["The bands, and so the gap, were made self-consistent with spin–orbit coupling, with no atom moved.", "The crystal has an inversion, which with time reversal keeps every level twofold, so no band's spins are split.", "The remaining notes are on the crystal's structure and ground state.", "The gap of a halide in r²SCAN is typically 25 to 35% too narrow, by our tests."], "caution": "The crystal's structure or ground state is in some doubt; see the notes after the results.", "values": {"r²SCAN_gap_without_the_coupling_eV": 1.77, "r²SCAN_gap_with_the_coupling_eV": 1.68, "valence_top_at": "Γ", "conduction_bottom_at": "Γ", "valence_spin_splitting_meV": 0, "valence_spin_splitting_coefficient_α_eV_Å": 0, "conduction_spin_splitting_meV": 0, "conduction_spin_splitting_coefficient_α_eV_Å": 0}, "structure": {"cell": {"a": 6.742, "b": 10.519, "c": 11.924, "beta": 90.5}, "sites": [["Cs", "4e", 0.1854, 0.1132, 0.1501], ["Re", "4e", 0.3169, 0.6898, 0.053], ["O", "4e", 0.2749, 0.5704, 0.145], ["O", "4e", 0.4659, 0.1497, 0.5079], ["Cl", "4e", 0.0013, 0.7108, 0.6184], ["Cl", "4e", 0.1201, 0.6049, 0.9122], ["Cl", "4e", 0.3153, 0.6145, 0.4347], ["Cl", "4e", 0.4676, 0.6802, 0.6864]], "relaxed_in": "r²SCAN", "starting_structure": "a measured one from the Crystallography Open Database"}, "ground_state": {"method": "r²SCAN", "program": "dft", "energy_above_hull_meV_per_atom": 0, "magnetic_order": "none"}, "notes_on_the_results": {"notes": ["Without the coupling, neither edge is a threefold level that lies clear of the other bands, so no split-off energy is given.", "The remaining notes are on the crystal's structure and ground state.", "Its volume ends 6% larger than in the measured structure from which it began, which is beyond the usual error."]}, "run_times": {"this_property": ["r²SCAN+SOC single point with band energies (32 atoms, 12 k-points, with a search for the band edges over many further k-points): 38 s on 16 vCPUs (AMD EPYC)."]}}